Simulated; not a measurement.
{"formula": "Ta2NbGe", "space_group": "Cmcm", "property": "plasma frequency and Fermi velocity", "method": {"name": "r²SCAN", "program": "The DFT code and BoltzTraP2 26.3.1", "known_error": "In our tests on 28 metals, its plasma frequencies missed the measured ones by 13% in the median and were mostly too high, most of all in the magnets Fe and FeSn, at 1.7 and 2.6 times the measured."}, "notes": ["BoltzTraP2 interpolated the bands from 684 irreducible k-points. The sums over the Fermi surface are at 300 K, without spin–orbit coupling. The plasma frequency is Drude's, unscreened. All electrons are taken to have one mean free path λ, which isn't calculated. Correlations that make electrons heavier are left out."], "structure": {"cell": {"a": 3.482, "b": 9.872, "c": 8.13}, "sites": [["Ta", "8f", 0, 0.1397, 0.0524], ["Nb", "4c", 0, 0.4624, 0.25], ["Ge", "4c", 0, 0.7506, 0.25]], "relaxed_in": "r²SCAN", "starting_structure": "a calculated one from the Alexandria database"}, "values": {"plasma_frequency_eV": 3.55, "rms_fermi_velocity_1e5_m_per_s": 4.25, "resistivity_times_mean_free_path_1e-16_ohm_m2": 17.5, "lowest_plasma_frequency_eV": 3.25, "highest_plasma_frequency_eV": 3.76, "resistivity_times_mean_free_path_along_best_axis_1e-16_ohm_m2": 15.0, "resistivity_times_mean_free_path_along_worst_axis_1e-16_ohm_m2": 22.9}, "ground_state": {"method": "r²SCAN", "program": "dft", "energy_above_hull_meV_per_atom": 56, "magnetic_order": "none"}, "notes_on_the_results": {"notes": ["The plasma frequency is 3.76 eV along b, 3.62 along a and 3.25 along c, with a root mean square of 3.55. On their own k-mesh, these sums have 0.47 states per eV and atom at the Fermi level.", "The resistivity times λ is 15.0 × 10⁻¹⁶ Ω m² along b, 16.5 along a and 22.9 along c, with a harmonic mean of 17.5."]}, "run_times": {"this_property": ["r²SCAN single point with band energies (8 atoms, 324 k-points, bands at 120 k-points): 18 s on 4 vCPUs (AMD EPYC).", "r²SCAN single point with band energies, 4 runs (8 atoms, 324 k-points): from 10 s (bands at 264 k-points) to 16 s (bands at 684 k-points) on 16 vCPUs (AMD EPYC), summing to 53 s.", "BoltzTraP2, band interpolation and Boltzmann transport, 3 runs (8 atoms): from 4 s (6 bands, 120 irreducible k-points) to 6 s (7 bands, 684 irreducible k-points) on 4 vCPUs (AMD EPYC), summing to 14 s.", "Together these used 16 vCPU-minutes."]}}